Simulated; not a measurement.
{"formula": "Cs5Au2Po", "space_group": "I4/mcm", "property": "relaxed structure and formation energy", "method": {"name": "r²SCAN", "program": "our DFT code", "known_error": "On alloys and other crystals with few anions or none in our tests, it missed measured formation enthalpies by 0.05 eV per atom and volumes by 1.5% on average."}, "notes": ["A learned potential took the relaxation's first steps, and DFT finished it. No distortion of lower symmetry was looked for, except any that an order of spins or orbitals brings, so the crystal may be unstable against one.", "The values with spin–orbit coupling rest on a further run, with no atom moved. All the others leave it out. In our tests on six compounds, our DFT code and VASP differed by 0.01 eV per atom on average in the coupling's effect on the formation energy.", "The hull is built from a list of measured and predicted phases of these elements, in the same method. Most of those were relaxed by a learned potential and then loosely by DFT, which in a few left the potential's cell as it was.", "In our tests the cohesive energies of 22 transition metals missed by 0.4 eV per atom on average, and a compound carries its elements' errors in proportion.", "Without spin–orbit coupling, which lowers free atoms of Tl, Pb, Bi and Po, the cohesive energy is too high.", "The density takes Po's mass number as 209.", "The states at the Fermi level are averaged over about 0.1 eV.", "A label such as Cs1 counts that element's sites, in the structure's order.", "The formation energy is relative to bcc Cs, fcc Au and simple cubic Po.", "Our list of phases has no other structure of this formula, so none was compared.", "Nearly all the compounds of Po from which the hull is built are copies of like elements' compounds, so a missing competing phase is likelier than usual.", "Polonium has no stable isotope, so this crystal is radioactive."], "structure": {"cell": {"a": 9.539, "c": 17.438}, "sites": [["Cs", "4c", 0, 0, 0], ["Cs", "16l", 0.1798, 0.6798, 0.1387], ["Au", "8h", 0.3931, 0.8931, 0], ["Po", "4a", 0, 0, 0.25]], "relaxed_in": "r²SCAN", "before_relaxation": {"source": "a guess, made by putting other elements into another crystal's structure, with its cell estimated from like compounds, by learned potentials and a fit to DFT's volumes", "left_out_as_compressed": true, "compared_with": "the relaxed cell, which is over 3% larger"}}, "values": {"formation_energy_eV_per_atom": -0.606, "energy_above_hull_meV_per_atom": 4, "cohesive_energy_eV_per_atom": 2.16, "band_gap_eV": 0.0, "states_at_fermi_level_per_eV_per_atom": 0.68, "unenhanced_sommerfeld_coefficient_mJ_per_K2_per_mol_of_atoms": 1.6, "density_g_per_cm3": 5.31, "volume_Å3_per_atom": 49.58, "magnetic_order": "none", "formation_energy_with_spin_orbit_eV_per_atom": -0.564, "band_gap_with_spin_orbit_eV": 0.0, "states_at_fermi_level_with_spin_orbit_per_eV_per_atom": 0.63, "dimensions_of_bonding": 3, "is_polar": false, "nearest_neighbours_Å": {"Au–Au": 2.88, "Cs–Au": 3.72, "Cs–Po": 4.0}, "neighbours": {"Cs1": "4 Au at 3.89 Å, 8 Cs at 4.26 Å and 2 Po at 4.36 Å", "Cs2": "3 Au (2 at 3.72 and 1 at 3.76 Å), 2 Po at 4.00 Å and 3 Cs (2 at 4.26 and 1 at 4.32 Å)", "Au": "1 Au at 2.88 Å and 8 Cs (4 at 3.72, 2 at 3.76 and 2 at 3.89 Å)", "Po": "10 Cs (8 at 4.00 and 2 at 4.36 Å)"}, "lowest_mixture_of_other_formulas": [{"formula": "Cs5Au4", "space_group": "Pnma", "share_of_atoms": 0.562, "formation_energy_eV_per_atom": -0.335, "structure_is_by_analogy": true}, {"formula": "Cs2Po", "space_group": "Pnma", "share_of_atoms": 0.375, "formation_energy_eV_per_atom": -1.125, "structure_is_by_analogy": true}, {"formula": "Cs", "share_of_atoms": 0.062}], "energy_above_that_mixture_meV_per_atom": 4}, "notes_on_the_results": {"notes": ["The relaxed crystal is itself among the listed phases, one built by analogy with a form of Cs₅Au₂Te.", "No moments survive from a start with parallel spins."]}, "run_times": {"relaxation_and_ground_state": ["The learned potential PET-MAD, first guess at the structure, which DFT may not use (16 atoms): 14 s on 4 vCPUs (AMD EPYC).", "Our DFT code, r²SCAN single point, 2 runs (16 atoms): 57 s (75 k-points, light settings) and 59 s (16 k-points, spin-polarised) on 4 vCPUs.", "Our DFT code, r²SCAN single point (16 atoms, 75 k-points, spin-polarised, light settings): 27 s on 16 vCPUs (Intel Xeon).", "Our DFT code, r²SCAN relaxation, 2 runs (16 atoms): 87 s (147 k-points, 2 steps) and 5.1 min (75 k-points, 12 steps) on 16 vCPUs (Intel Xeon).", "Our DFT code, r²SCAN single point with band energies (16 atoms, 75 k-points, bands at 49 k-points): 40 s on 16 vCPUs (Intel Xeon).", "Our DFT code, r²SCAN single point with density of states (16 atoms, 3×3×3 k-mesh, 6×6×6 k-mesh for the density of states): 23 s on 16 vCPUs (Intel Xeon).", "Our DFT code, r²SCAN+SOC single point with density of states (16 atoms, 3×3×3 k-mesh, 6×6×6 k-mesh for the density of states): 7.7 min on 16 vCPUs (Intel Xeon).", "Together these used 4.3 vCPU-hours."]}}